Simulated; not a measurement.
{"formula": "LiHP2O6", "space_group": "C2/c", "property": "effective masses", "method": {"name": "r²SCAN without spin–orbit coupling or phonons, as the bare bands' conductivity masses, averaged over each edge's carriers at 300 K", "program": "The DFT code and BoltzTraP2 26.3.1", "known_error": "We have no test on bands as narrow as its holes', whose masses depend strongly on the functional, and whose real carriers often hop as small polarons, while in our tests the electrons' masses of 12 semiconductors were 8% off HSE06's."}, "notes": ["A carrier's mass is the harmonic mean over directions.", "The distance to the next band is the least at one k-point, among the states within 0.1 eV of the edge.", "Coordinates of k are in the reciprocal axes of the conventional cell.", "The remaining notes are on the crystal's structure and ground state.", "The gap in r²SCAN is typically 20 to 30% too narrow, by our tests."], "values": {"electron_mass_mₑ": 0.58, "electron_masses_by_direction_mₑ": {"at 9° from c": 0.51, "along b": 0.6, "at 9° from the normal to the bc plane": 0.65}, "electron_density_of_states_mass_mₑ": 0.58, "effective_density_of_conduction_states_at_300_K_per_cm3": 1.1e+19, "conduction_bottom_at": "Γ", "distance_to_the_next_conduction_band_eV": 1.93, "hole_mass_mₑ": 6.7, "hole_masses_by_direction_mₑ": {"at 10° from a": 4.0, "at 10° from the normal to the ab plane": 9.3, "along b": 12}, "hole_density_of_states_mass_mₑ": 10, "effective_density_of_valence_states_at_300_K_per_cm3": 8.1e+20, "valence_top_at": "near k = (0.19, 0, 0.38)", "distance_to_the_next_valence_band_eV": 0.0}, "structure": {"cell": {"a": 10.274, "b": 10.514, "c": 4.658, "beta": 109.93}, "sites": [["Li", "4e", 0, 0.198, 0.25], ["H", "4e", 0, 0.6795, 0.25], ["P", "8f", 0.195, 0.4126, 0.6493], ["O", "8f", 0.0809, 0.3162, 0.617], ["O", "8f", 0.1608, 0.1284, 0.2114], ["O", "8f", 0.1601, 0.4636, 0.3079]], "relaxed_in": "r²SCAN", "starting_structure": "a calculated one from the Alexandria database"}, "ground_state": {"method": "r²SCAN", "program": "dft", "energy_above_hull_meV_per_atom": 18, "magnetic_order": "none"}, "run_times": {"this_property": ["r²SCAN single point with band energies, 5 runs (20 atoms, 36 k-points): from 6 s (bands at 74 k-points) to 14 s (bands at 294 k-points) on 16 vCPUs (AMD EPYC), summing to 56 s.", "r²SCAN single point with band energies (20 atoms, 36 k-points, bands at 1 k-point): 7 s on 4 vCPUs (Intel Xeon).", "BoltzTraP2, band interpolation and Boltzmann transport (20 atoms, 5 bands, 590 irreducible k-points): 6 s on 4 vCPUs (Intel Xeon).", "Together these used 16 vCPU-minutes."]}}